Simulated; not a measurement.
{"formula": "La2YGa2", "space_group": "P4/mbm", "property": "plasma frequency and Fermi velocity", "method": {"name": "r²SCAN", "program": "The DFT code and BoltzTraP2 26.3.1", "known_error": "In our tests on 28 metals, its plasma frequencies missed the measured ones by 13% in the median and were mostly too high, most of all in the magnets Fe and FeSn, at 1.7 and 2.6 times the measured."}, "notes": ["BoltzTraP2 interpolated the bands from 195 irreducible k-points. The sums over the Fermi surface are at 300 K, without spin–orbit coupling. The plasma frequency is Drude's, unscreened. All electrons are taken to have one mean free path λ, which isn't calculated. Correlations that make electrons heavier are left out."], "structure": {"cell": {"a": 7.858, "c": 4.65}, "sites": [["La", "4g", 0.1719, 0.6719, 0], ["Y", "2b", 0, 0, 0.5], ["Ga", "4h", 0.3813, 0.8813, 0.5]], "relaxed_in": "r²SCAN", "starting_structure": "a calculated one from the Alexandria database"}, "values": {"plasma_frequency_eV": 2.75, "rms_fermi_velocity_1e5_m_per_s": 2.84, "resistivity_times_mean_free_path_1e-16_ohm_m2": 19.9, "lowest_plasma_frequency_eV": 2.57, "highest_plasma_frequency_eV": 3.08, "resistivity_times_mean_free_path_along_best_axis_1e-16_ohm_m2": 16.2, "resistivity_times_mean_free_path_along_worst_axis_1e-16_ohm_m2": 22.5}, "ground_state": {"method": "r²SCAN", "program": "dft", "energy_above_hull_meV_per_atom": 32, "magnetic_order": "none"}, "notes_on_the_results": {"notes": ["The plasma frequency is 2.57 eV in the ab plane and 3.08 along c, with a root mean square of 2.75. On their own k-mesh, these sums have 1.03 states per eV and atom at the Fermi level.", "The resistivity times λ is 22.5 × 10⁻¹⁶ Ω m² in the ab plane and 16.2 along c, with a harmonic mean of 19.9."]}, "run_times": {"this_property": ["r²SCAN single point with band energies (10 atoms, 160 k-points, bands at 36 k-points): 17 s on 4 vCPUs (AMD EPYC).", "r²SCAN single point with band energies, 4 runs (10 atoms, 160 k-points): from 11 s (bands at 84 k-points) to 20 s (bands at 320 k-points) on 16 vCPUs (AMD EPYC), summing to 62 s.", "BoltzTraP2, band interpolation and Boltzmann transport, 3 runs (10 atoms, 8 bands): from 2 s (36 irreducible k-points) to 2 s (195 irreducible k-points) on 4 vCPUs (AMD EPYC), summing to 6 s.", "Together these used 18 vCPU-minutes."]}}